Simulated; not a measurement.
{"formula": "SrHI", "space_group": "P4/nmm", "property": "Seebeck coefficient against doping and temperature", "of": {"carriers": "holes"}, "method": {"name": "Boltzmann equation at a constant relaxation time, on r²SCAN's bands with spin–orbit coupling and without rVV10", "program": "The DFT code and BoltzTraP2 26.3.1", "known_error": "In our only tests with gaps over 1 eV in r²SCAN, on three oxides and TiCoSb, whose gaps reach 2.2 eV, it fell short of all 14 measured coefficients, typically by a third. Our checks add no k-points between the lines that a note describes, so a value can occasionally be off by several times what they show, above all where many bands cross near an edge, as in a supercell."}, "notes": ["Each mass is that of one parabolic band with as many holes and the same conductivity or Seebeck coefficient.", "The values without an axis are for grains of all orientations side by side.", "While one sign of carrier conducts, the coefficient depends on how the relaxation time changes with energy, and not on its length. The second set of values has scattering in proportion to the density of states, which in doped crystals missed measurements by more, nearly always falling short, and sometimes had the wrong sign.", "The highest power factor is sought among the dopings of 10¹⁷ to 10²¹ per cm³ that give the coefficient the carriers' own sign, and leave the Fermi level within 0.5 eV of the gap.", "Doping only moves the Fermi level in the static crystal's bands, which is crude at 10²¹ per cm³. Phonon drag and polarons are left out, and whether the crystal can be so doped or so heated isn't calculated.", "The remaining notes are on the crystal's structure and ground state.", "The gap in r²SCAN+rVV10 is typically 20 to 30% too narrow, by our tests.", "With spin–orbit coupling a gap in r²SCAN+rVV10 is usually too narrow, so it needn't be nearer the real one than the gap without."], "structure": {"origin_choice": 2, "cell": {"a": 4.303, "c": 8.381}, "sites": [["Sr", "2c", 0.25, 0.25, 0.1551], ["H", "2a", 0.75, 0.25, 0], ["I", "2c", 0.25, 0.25, 0.6678]], "relaxed_in": "r²SCAN+rVV10", "starting_structure": "a calculated one from the Materials Project"}, "values": {"net_doping_per_cm3": [1e+18, 1e+19, 1e+20, 1e+21], "seebeck_coefficient_microvolt_per_K": {"300 K": [461, 267, 104, 33], "600 K": [559, 362, 179, 66], "900 K": [623, 426, 237, 100]}, "seebeck_coefficient_with_scattering_by_density_of_states_microvolt_per_K": {"300 K": [408, 215, 60, -5], "600 K": [495, 299, 117, -1], "900 K": [549, 352, 162, 17]}, "seebeck_coefficient_by_axis_microvolt_per_K": {"a": {"300 K": [465, 271, 110, 44], "600 K": [571, 375, 194, 89], "900 K": [647, 450, 263, 130]}, "c": {"300 K": [458, 264, 100, 21], "600 K": [550, 353, 169, 39], "900 K": [605, 408, 216, 62]}}, "conductivity_over_relaxation_time_1e18_per_ohm_m_s": {"300 K": [0.04, 0.39, 3.5, 21], "600 K": [0.034, 0.34, 3.1, 20], "900 K": [0.029, 0.28, 2.7, 19]}, "conductivity_over_relaxation_time_by_axis_1e18_per_ohm_m_s": {"a": {"300 K": [0.022, 0.22, 2.0, 16], "600 K": [0.02, 0.2, 1.9, 16], "900 K": [0.018, 0.18, 1.8, 15]}, "c": {"300 K": [0.075, 0.74, 6.4, 31], "600 K": [0.061, 0.61, 5.5, 29], "900 K": [0.049, 0.48, 4.5, 25]}}, "fermi_level_below_the_valence_band_top_eV": {"300 K": [-0.07, -0.01, 0.09, 0.33], "600 K": [-0.21, -0.09, 0.06, 0.31], "900 K": [-0.37, -0.19, 0.0, 0.28]}, "conductivity_mass_in_electron_masses": {"300 K": [0.71, 0.72, 0.8, 1.3], "600 K": [0.83, 0.84, 0.9, 1.4], "900 K": [0.99, 0.99, 1.1, 1.5]}, "seebeck_mass_in_electron_masses": {"300 K": [0.78, 0.78, 0.81, 1.1], "600 K": [0.83, 0.83, 0.86, 1.1], "900 K": [0.91, 0.91, 0.94, 1.2]}, "highest_power_factor_over_relaxation_time_1e10_W_per_m_K2_s": {"300 K": 3.9, "600 K": 10, "900 K": 19}, "doping_at_that_power_factor_per_cm3": {"300 K": 6e+19, "600 K": 2e+20, "900 K": 5e+20}, "seebeck_coefficient_at_that_power_factor_microvolt_per_K": {"300 K": 138, "600 K": 139, "900 K": 133}, "gap_of_these_bands_eV": 3.57}, "ground_state": {"method": "r²SCAN+rVV10", "program": "dft", "energy_above_hull_meV_per_atom": 0, "magnetic_order": "none"}, "notes_on_the_results": {"notes": ["The bands have a gap of 3.57 eV, against a gap of 3.71 eV without spin–orbit coupling.", "Within 0.3 eV of their top, the valence bands have maxima at Z (one valley). Valleys with a barrier of under 15 meV between them count as one. Where two bands cross, the interpolation can make the crossing look like a valley.", "The sums count the calculated bands' states within 1.2 eV of the band edges, with BoltzTraP2's limit on the Fermi function's argument (fd._FD_XMAX) set to 60. For the second set, our script finds the mean squared velocity at each energy in bins of 0.005 meV, on up to eight randomly shifted k-meshes.", "BoltzTraP2 interpolated the bands from 408 k-points that symmetry leaves distinct, and misses further points near the edges by about 1 meV. The crystal's lattice planes lie up to 8.4 Å apart, so each k-point near a band edge was put on a line of 12 across the zone, at right angles to those planes. As a check, the sums were repeated with lines of half as many, and with a Fourier series that is smoother from one line to the next, each time with other random shifts. That changes the given tables of Seebeck coefficients and conductivities by 3% or less, with a coefficient's size taken as at least 86 μV/K and at most 500."]}, "run_times": {"this_property": ["r²SCAN single point, 2 runs (6 atoms): 5 s (216 k-points) and 7 s (64 k-points) on 4 vCPUs (AMD EPYC).", "r²SCAN single point with band energies, 2 runs (6 atoms, 64 k-points): 6 s (bands at 19 k-points) and 7 s (bands at 64 k-points) on 4 vCPUs (AMD EPYC).", "r²SCAN+SOC single point with band energies (6 atoms, 64 k-points, bands at 32 k-points): 15 s on 4 vCPUs (AMD EPYC).", "r²SCAN+SOC single point with band energies, 2 runs (6 atoms, 64 k-points): 5 s (bands at 46 k-points) and 14 s (bands at 90 k-points) on 16 vCPUs (AMD EPYC).", "r²SCAN+SOC single point with band energies, 2 runs (6 atoms, 64 k-points, bands at 139 k-points): 36 to 56 s each on 4 vCPUs (Intel Xeon).", "BoltzTraP2, band interpolation and Boltzmann transport, 3 runs (6 atoms, 7 bands): from 13 s to 17 s (both of those: 408 irreducible k-points) on 4 vCPUs (AMD EPYC), summing to 47 s.", "BoltzTraP2, band interpolation and search for valleys (6 atoms, 7 bands, 136 irreducible k-points): 3 s on 4 vCPUs (AMD EPYC).", "Together these used 17 vCPU-minutes."]}}